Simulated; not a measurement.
{"formula": "SrUO2(SeO3)2", "space_group": "P-1", "property": "spin–orbit splittings at the band edges", "method": {"name": "r²SCAN with spin–orbit coupling", "program": "dft", "known_error": "In our tests on 11 semiconductors with no atom heavier than tellurium, r²SCAN's split-off energies were typically 5% under the measured ones (in Carrier and Wei, arXiv:cond-mat/0403409), while its gaps are usually too narrow, and its spin splittings have had only one test against measurement (Sakano et al., arXiv:1205.3005)."}, "notes": ["The bands, and so the gap, were made self-consistent with spin–orbit coupling, with no atom moved.", "The crystal has an inversion, which with time reversal keeps every level twofold, so no band's spins are split.", "Coordinates of k are in the reciprocal axes of the conventional cell.", "The remaining notes are on the crystal's structure and ground state.", "Where empty 5f levels set the gap, that in r²SCAN can be far narrower than a hybrid functional's, and we haven't tested it against measurement.", "With spin–orbit coupling a gap in r²SCAN is usually too narrow, so it needn't be nearer the real one than the gap without."], "values": {"r²SCAN_gap_without_the_coupling_eV": 2.23, "r²SCAN_gap_with_the_coupling_eV": 2.02, "valence_top_at": "near k = (0.17, 0.16, −0.64)", "conduction_bottom_at": "zone-boundary point k = (0.5, −0.5, 0)", "valence_spin_splitting_meV": 0, "valence_spin_splitting_coefficient_α_eV_Å": 0, "conduction_spin_splitting_meV": 0, "conduction_spin_splitting_coefficient_α_eV_Å": 0}, "structure": {"cell": {"a": 5.713, "b": 6.804, "c": 11.316, "alpha": 104.49, "beta": 93.83, "gamma": 109.58}, "sites": [["Sr", "2i", 0.1671, 0.2511, 0.4385], ["U", "2i", 0.3326, 0.7382, 0.8361], ["Se", "2i", 0.1953, 0.1892, 0.8762], ["Se", "2i", 0.2282, 0.6945, 0.342], ["O", "2i", 0.0583, 0.5177, 0.6562], ["O", "2i", 0.0628, 0.6643, 0.909], ["O", "2i", 0.1818, 0.9814, 0.7514], ["O", "2i", 0.1784, 0.8961, 0.4434], ["O", "2i", 0.3814, 0.4143, 0.8426], ["O", "2i", 0.402, 0.1336, 0.9695], ["O", "2i", 0.4005, 0.1888, 0.2428], ["O", "2i", 0.422, 0.6246, 0.4257]], "relaxed_in": "r²SCAN", "starting_structure": "a measured one from the Crystallography Open Database"}, "ground_state": {"method": "r²SCAN", "program": "dft", "energy_above_hull_meV_per_atom": 0, "magnetic_order": "none"}, "notes_on_the_results": {"notes": ["Without the coupling, neither edge is a threefold level that lies clear of the other bands, so no split-off energy is given."]}, "run_times": {"this_property": ["r²SCAN+SOC single point with band energies (24 atoms, 24 k-points, with a search for the band edges over many further k-points): 44 min on 16 vCPUs (Intel Xeon)."]}}